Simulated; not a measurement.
{"formula": "FeRh3Ga2", "space_group": "P4/mmm", "property": "orbital make-up of the electronic states", "method": {"name": "r²SCAN, with Löwdin's projections of the states", "program": "our DFT code", "known_error": "In our tests on 61 crystals, our DFT code and VASP agreed within 0.05 eV on a centre and 1 point on a share nine times in ten, but another choice of orbitals often changes a share by 10 to 60% of itself, and typically moves a centre by 0.1 eV, or by 0.3 for an early metal's d and 0.7 for a metal's p."}, "notes": ["Our DFT code projects the states on free atoms' orbitals, made orthogonal by Löwdin's method, and our own script averages over energy, so counts and shares are approximate.", "A shell's centre is the mean energy of the middle 80% of its filled states, over all its element's atoms, and its marks are the means around their 10% and 90% points. Its count includes its share of the bonds, so a formally empty shell has one too.", "Energies are from the Fermi level, and states are counted down to −12 eV, or −17 for Ga 4s and Ga 4p. A shell may have gaps between its marks, so its centre is a mean and needn't be a level. Weight in a distant band can pull a mark far out, and the centre too.", "Densities of states are of both spins, and are converged to about 5%, except beside narrow peaks and in dips. Those at the Fermi level are averaged over about 0.1 eV, so beside a steep edge they take in its tail.", "The rest of the states lies in shells that aren't named, such as most elements' outer s, or in no orbital, as between the atoms. Most metals' empty p shells aren't projected on, so their neighbours' counts and shares take in part of that weight.", "The remaining notes are on the crystal's structure and ground state.", "r²SCAN puts the magnetic metals Cr, Fe and Co too low in energy beside many of their compounds, so one that has been made can seem unstable, most of all where that element is among its competing phases.", "r²SCAN can give a metal moments that are too large, or that the real one lacks, and can choose the wrong order."], "caution": "The crystal's structure or ground state is in some doubt; see the notes after the results.", "values": {"filled_shells": {"Fe 3d": {"electrons_per_atom": 6.4, "centre_eV": -4.04, "lower_mark_eV": -5.8, "upper_mark_eV": -1.5}, "Rh 4d": {"electrons_per_atom": 8.4, "centre_eV": -3.22, "lower_mark_eV": -5.6, "upper_mark_eV": -1.5}, "Ga 4s": {"electrons_per_atom": 1.0, "centre_eV": -8.18, "lower_mark_eV": -10.3, "upper_mark_eV": -4.4}, "Ga 4p": {"electrons_per_atom": 2.1, "centre_eV": -4.77, "lower_mark_eV": -8.6, "upper_mark_eV": -1.7}}, "states_at_the_fermi_level_per_eV_per_atom": 0.37, "mean_states_per_eV_per_atom_in_ranges_from_the_fermi_level": {"−1.5 to 0 eV": 0.38, "−0.3 to 0 eV": 0.33, "0 to 0.3 eV": 0.53, "0 to 1.5 eV": 0.74}, "shares_at_the_fermi_level_percent": {"Rh 4d": 50, "Fe 3d": 33, "Ga 4p": 10, "Ga 4s": 1, "the rest": 6}, "states_at_the_fermi_level_per_eV_per_atom_of_its_element": {"Fe 3d": 0.72, "Rh 4d": 0.37, "Ga 4s": 0.016, "Ga 4p": 0.11}}, "structure": {"cell": {"a": 2.999, "c": 8.977}, "sites": [["Fe", "1a", 0, 0, 0], ["Rh", "1d", 0.5, 0.5, 0.5], ["Rh", "2h", 0.5, 0.5, 0.1681], ["Ga", "2g", 0, 0, 0.3312]], "relaxed_in": "r²SCAN", "starting_structure": "a calculated one from the Alexandria database"}, "ground_state": {"method": "r²SCAN", "program": "our DFT code", "energy_above_hull_meV_per_atom": 27, "magnetic_order": "ferromagnetic"}, "notes_on_the_results": {"notes": ["Within 1.5 eV of the Fermi level the density of states, per eV and atom and averaged over about 0.1 eV, is highest (1.08) at the lower end of that range. Within 1.5 eV of the Fermi level it is lowest (0.15) at −0.45 eV.", "The remaining notes are on the crystal's structure and ground state.", "Another structure of this formula, one built by analogy with a form of TmRh₃Ga₂, in space group P-3m1, lies 26 meV per atom below the crystal."]}, "run_times": {"this_property": ["Our DFT code, r²SCAN single point with density of states (6 atoms, 576 k-points, 3,872-point k-mesh for the density of states, spin-polarised): 17 s on 16 vCPUs (AMD EPYC)."]}}